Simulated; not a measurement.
{"formula": "Ca2Ag9In", "space_group": "R-3m", "property": "optical response and colour of a metal", "method": {"name": "r²SCAN", "program": "dft", "known_error": "In our tests on 21 metals, its reflectance near 633 nm missed the measured one by 4 percentage points in the median, but by 19 to 28 in copper, TiN and AuAl₂, and in an earlier test by 38 in VN."}, "notes": ["The spectrum is that of independent particles, without local fields or spin–orbit coupling. The free electrons' damping isn't calculated, but taken as 0.1 eV. The transitions between bands are smeared by 0.1 eV, and their lifetimes, which would smooth peaks and dips, are left out.", "A reflectance is a flat surface's at normal incidence, and the colour is that of its mirror reflection in daylight. They and ε are means over polarisations. The film is free-standing and has that mean ε, and the sunlight is AM1.5G. The sphere is far smaller than the wavelength, and a value for a range is a mean over photon energy.", "r²SCAN puts the filled d bands of Ag too high, so any transitions from them begin too low, in a true metal by some tenths of an eV.", "The lowest plasmon is taken as the first energy at which ε₁ rises through zero with an ε₂ under 2, or under 5 if that zero is sharp. The strongest peak of energy loss can lie far higher. Over 8 eV ε₁ often grazes zero, so the plasmon can be many eV wide, and another zero could have counted. Its energy hasn't been tested against measurement."], "values": {"unscreened_plasma_energy_of_free_electrons_eV": 4.87, "least_unscreened_plasma_energy_over_polarisations_eV": 4.8, "polarisation_of_plasmon_and_onset": "none, as they are those of the mean ε", "lowest_plasmon_eV": 8.82, "interband_onset_eV": null, "reflectance_percent": {"450 nm": 68, "550 nm": 77, "633 nm": 80, "650 nm": 81}, "permittivity_at_633_nm": {"ε1": -16, "ε2": 8.7}, "interband_ε2": {"0.5 eV": 136, "0.75 eV": 82, "1 eV": 45, "1.25 eV": 26, "1.5 eV": 18, "2 eV": 8.1, "3 eV": 3.7, "5 eV": 3.2}, "plasmonic_quality_−ε1/ε2_at_633_nm": 1.8, "colour_CIELAB": {"L*": 90, "a*": 0, "b*": 7, "C*": 7}, "sunlight_absorbed_by_an_opaque_piece_percent": 22, "daylight_through_a_10_nm_film_percent": 40, "width_of_hyperbolic_range_eV": 0.0, "absorption_of_a_small_sphere_in_water_um2_per_um3": {"400 to 700 nm": 30, "700 to 1350 nm": 2.6}, "mean_interband_ε2_from_800_to_2500_nm": 55}, "structure": {"cell": {"a": 5.598, "c": 27.671}, "sites": [["Ca", "6c", 0, 0, 0.3644], ["Ag", "3a", 0, 0, 0], ["Ag", "6c", 0, 0, 0.1666], ["Ag", "18h", 0.1649, 0.8351, 0.749], ["In", "3b", 0, 0, 0.5]], "relaxed_in": "r²SCAN", "starting_structure": "a calculated one from the Alexandria database"}, "ground_state": {"method": "r²SCAN", "program": "dft", "energy_above_hull_meV_per_atom": 91, "magnetic_order": "none"}, "notes_on_the_results": {"notes": ["The free electrons' plasma energy is 4.87 eV (4.8 across c and 5.0 along c). With the transitions between bands, the lowest plasmon lies at 8.82 eV, where the mean ε₁ rises through zero and ε₂, with the free electrons' part, is 1.1.", "Up to 8 eV, the mean ε₂ of the transitions between bands has a local peak of 4.6 at 3.6 eV. It is already over 1 at 0.3 eV, the lowest energy that is looked at, so no onset is given. A clear window, in which it stays under 1 just above the plasmon, is looked for only where the plasmon lies under 5 eV.", "The absorption of a small sphere of it in water has no strong, clear peak between 0.5 and 5 eV, but rises to 108 μm² per μm³ by 5 eV. The sphere's plasmon needs ε₁ near −3.5 and a small ε₂.", "From 3.23 eV to 3.31 eV, ε₁ is negative for one polarisation and positive for another. But to count as hyperbolic it has to be larger in size than ε₂ in both, and no such range is 0.05 eV wide. Within that stretch it comes nearest at 3.28 eV, where ε is −4.1 + 3.0i across c and 0.14 + 6.1i along c."]}, "run_times": {"this_property": ["r²SCAN single point with independent-particle optics (12 atoms, 256 k-points, 186 bands, k·p interpolation between the k-points): 3.8 min on 4 vCPUs (Intel Xeon)."]}}